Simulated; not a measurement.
{"formula": "Zr4Sb3", "space_group": "I-43d", "property": "optical response and colour of a metal", "method": {"name": "r²SCAN", "program": "dft", "known_error": "In our tests on 21 metals, its reflectance near 633 nm missed the measured one by 4 percentage points in the median, but by 19 to 28 in copper, TiN and AuAl₂, and in an earlier test by 38 in VN."}, "notes": ["The spectrum is that of independent particles, without local fields or spin–orbit coupling. The free electrons' damping isn't calculated, but taken as 0.1 eV. The transitions between bands are smeared by 0.1 eV, and their lifetimes, which would smooth peaks and dips, are left out.", "A reflectance is a flat surface's at normal incidence, and the colour is that of its mirror reflection in daylight. They and ε are means over polarisations. The film is free-standing and has that mean ε, and the sunlight is AM1.5G. The sphere is far smaller than the wavelength, and a value for a range is a mean over photon energy. The dip is the lowest clear local minimum from 390 to 750 nm, and its place is only rough.", "The lowest plasmon is taken as the first energy at which ε₁ rises through zero with an ε₂ under 2, or under 5 if that zero is sharp. The strongest peak of energy loss can lie far higher. Over 8 eV ε₁ often grazes zero, so the plasmon can be many eV wide, and another zero could have counted. Its energy hasn't been tested against measurement."], "structure": {"cell": {"a": 8.64}, "sites": [["Zr", "16c", 0.0777, 0.0777, 0.0777], ["Sb", "12a", 0.375, 0, 0.25]], "relaxed_in": "r²SCAN", "starting_structure": "a calculated one, made by putting other elements into a structure from the Materials Project or the Crystallography Open Database and relaxing it with the learned potential PET-OMat"}, "values": {"unscreened_plasma_energy_of_free_electrons_eV": 2.52, "lowest_plasmon_eV": 17.01, "interband_onset_eV": null, "reflectance_percent": {"450 nm": 39, "550 nm": 42, "633 nm": 50, "650 nm": 51}, "permittivity_at_633_nm": {"ε1": -0.87, "ε2": 14}, "dip_in_reflectance": {"wavelength_nm": 460, "reflectance_percent": 38}, "interband_ε2": {"0.5 eV": 61, "0.75 eV": 47, "1 eV": 31, "1.25 eV": 26, "1.5 eV": 20, "2 eV": 14, "3 eV": 12, "5 eV": 10}, "plasmonic_quality_−ε1/ε2_at_633_nm": 0.06, "colour_CIELAB": {"L*": 72, "a*": 5, "b*": 5, "C*": 7}, "sunlight_absorbed_by_an_opaque_piece_percent": 47, "daylight_through_a_10_nm_film_percent": 35, "absorption_of_a_small_sphere_in_water_um2_per_um3": {"400 to 700 nm": 16, "700 to 1350 nm": 6.1}, "mean_interband_ε2_from_800_to_2500_nm": 35}, "ground_state": {"method": "r²SCAN", "program": "dft", "energy_above_hull_meV_per_atom": 41, "magnetic_order": "none"}, "notes_on_the_results": {"notes": ["The mean ε₁ first rises through zero at 1.45 eV, but with an ε₂ of 20 that is too damped to count as a plasmon. The lowest zero that is sharp, or has little loss, is the plasmon at 17.01 eV.", "The mean ε₂ of the transitions between bands is already over 1 at 0.3 eV, the lowest energy that is looked at, so no onset is given. A clear window, in which it stays under 1 just above the plasmon, is looked for only where the plasmon lies under 5 eV.", "The absorption of a small sphere of it in water has no strong, clear peak between 0.5 and 5 eV, but rises to 47 μm² per μm³ by 5 eV. The sphere's plasmon needs ε₁ near −3.5 and a small ε₂."]}, "run_times": {"this_property": ["r²SCAN single point with independent-particle optics (14 atoms, 6×6×6 k-mesh, 225 bands, k·p interpolation between the k-points): 2.1 min on 4 vCPUs (Intel Xeon)."]}}